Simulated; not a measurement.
{"formula": "PrTbH2I4", "space_group": "P-6m2", "property": "refractive index and optical absorption", "method": {"name": "r²SCAN+rVV10 by independent particles, moved to HSE06's gap, without excitons, local fields, phonons or spin–orbit coupling", "program": "our DFT code", "known_error": "We have no test with 4f electrons held in the core, and in our tests on 54 other crystals with direct gaps over 1.2 eV, it missed the refractive index measured below the gap by 3% on average."}, "notes": ["The onsets share the error of HSE06's gap. In our tests on six semiconductors with 4f electrons in the core, HSE06's gap was narrower than the measured one, mostly an edge of absorption, by 0.35 eV on average and by up to 0.6.", "Coordinates of k are in the reciprocal axes of the conventional cell.", "The remaining notes are on the crystal's structure and ground state.", "Pr and Tb are calculated as trivalent, with their 4f electrons held in the core, so those moments and levels are left out. Their PAW files are pslibrary's, regenerated with an added f projector that was set by agreement with VASP.", "The gap in r²SCAN+rVV10 is usually too narrow, but the 4f levels that are left out, above all Pr's and Tb's, can really lie inside a wide gap, and make the real one narrower still.", "With spin–orbit coupling a gap in r²SCAN+rVV10 is usually too narrow, so it needn't be nearer the real one than the gap without.", "The ground state's values with spin–orbit coupling are our DFT code's without it, plus the changes that VASP finds in r²SCAN, since our DFT code can't add it with our PAW files that hold 4f electrons in the core."], "caution": "Some of these results are doubtful; see the notes after them.", "values": {"refractive_index_at_long_wavelengths": 2.3, "electronic_permittivity": 5.3, "refractive_index_at_589_nm": 2.41, "refractive_index_at_589_nm_by_polarisation": {"across c": 2.42, "along c": 2.39}, "birefringence_at_long_wavelengths": 0.023, "birefringence_at_589_nm": 0.035, "abbe_number": 16, "onset_of_direct_absorption_at_1_per_μm_eV": 3.75, "onset_above_band_gap_eV": 0.22, "onset_of_direct_absorption_at_10_per_μm_eV": 4.11, "direct_absorption_at_589_nm_per_μm": 0, "efficiency_of_an_ideal_solar_cell_0.5_μm_thick_by_direct_absorption_percent": 0.3}, "structure": {"cell": {"a": 4.069, "c": 15.507}, "sites": [["Pr", "1a", 0, 0, 0], ["Tb", "1b", 0, 0, 0.5], ["H", "1c", "1/3", "2/3", 0], ["H", "1f", "2/3", "1/3", 0.5], ["I", "2h", "1/3", "2/3", 0.3655], ["I", "2i", "2/3", "1/3", 0.1421]], "relaxed_in": "r²SCAN+rVV10", "starting_structure": "a calculated one from the Open Quantum Materials Database"}, "ground_state": {"method": "r²SCAN+rVV10", "program": "our DFT code", "energy_above_hull_meV_per_atom": 7, "magnetic_order_without_4f_moments": "none"}, "notes_on_the_results": {"notes": ["Every transition is moved up by 0.47 eV, which makes the least direct gap 3.75 eV, as in HSE06. The band gap in HSE06 is 3.53 eV, and without phonons nothing is absorbed between the two.", "The transition across r²SCAN+rVV10's least direct gap, at a point near k = (0.1, 0, 0), is weak: its Kane energy 2|p|²/m is 0.04 eV, as a mean over polarisations (0.06 across c and 0.00 along c). The first transition at that point whose mean Kane energy is 1 eV or more lies 0.45 eV higher.", "The polarisations' onsets lie close together: their spread, from where one reaches 1 per μm to where all do, is 0.01 eV.", "Up to 11 eV, the mean ε₂, smoothed by 0.1 eV, has peaks of 10 at 5.7 eV and 4.8 at 9.3 eV.", "Local fields would lower the index and the absorption most for light polarised perpendicular to its layers. In our tests on four layered semiconductors, that index less the one within the layers was 0.2 to 0.6 too high, so a large birefringence may be half the real one, and a small one many times too small or of the wrong sign. If p, d or f levels of I form a band edge, spin–orbit coupling mixes them, which can brighten a weak or forbidden transition, though not one that parity forbids. The 4f electrons of Pr and Tb are held in the core, so every transition from or to them is missing, and the real crystal can absorb light below these onsets.", "Spin–orbit coupling, which is left out, narrows the least direct gap by an estimated 0.11 eV, and may move the onsets by as much.", "The remaining notes are on the crystal's structure and ground state.", "The ground state's band edges weren't searched for again with spin–orbit coupling, so its gap with that may be too wide."]}, "run_times": {"this_property": ["Our DFT code, HSE06 single point with band energies (8 atoms, 50 k-points, bands at 3 k-points): 63 s on 16 vCPUs (Intel Xeon).", "Our DFT code, r²SCAN+rVV10 single point with independent-particle optics (8 atoms, 98 k-points, 97 bands, k·p interpolation between the k-points): 73 s on 4 vCPUs (Intel Xeon).", "Our DFT code, r²SCAN+rVV10 single point with independent-particle optics (8 atoms, 98 k-points, 1 k-point for the optics, 28 empty bands): 48 s on 4 vCPUs (Intel Xeon).", "Together these used 25 vCPU-minutes."]}}